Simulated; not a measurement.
{"film": "amorphous Ga–Zn oxide (Ga:Zn = 5:1)", "defect": "one added H", "method": "Plane-wave PAW DFT in VASP 6.6.1, with the potentials In_d, Ga_d_GW, Zn, O and H, at 450 eV, in a periodic amorphous cell of about 72 metal atoms, made self-consistent at the one k-point (¼, ¼, ¼). Each run begins with a rough one in PBEsol, which in a charged cell gives a BRMIX warning, as it starts from neutral atoms. Every run is a single point at a structure that r²SCAN relaxed in our DFT code, in a cell that a learned potential had quenched. A defect's structure is a minimum from a search about one site. It needn't be the lowest there, nor its charge the stable one. The cell has one defect for about 100 O, and a uniform background cancels any charge. Its O are matched to the perfect film's by the least movement, which also names any vacant site, and a distance from the defect is from the nearest of that site and its H. r²SCAN and LAK are meta-GGAs, and HSE06 is a screened hybrid. A quadrupole coupling, as NMR sees it, is C_Q = eQV_zz/h, where V_zz is the largest principal value in size of the electric field gradient at the nucleus, with the atoms at rest and no spin. η is that tensor's asymmetry, from 0 to 1, and near 1 the sign of C_Q means little. Q is 2.85783 for ²H, −25.58 for ¹⁷O, 772 for ¹¹⁵In, 107 for ⁷¹Ga and 122 for ⁶⁷Zn, in mb (Pyykkö, Mol. Phys. 116, 1328, 2018), the last good to 8%. The cores are frozen, so their polarisation is left out. The atoms described are any H, any hydroxyl's O, the nearest metal to any H on metal and, where electrons are trapped, the nearby metal or pair of metals whose spheres gain most s electrons in r²SCAN. Beside an H, those must also match the metals that hold the electrons in our DFT code. If that leaves no O or no metal, the most changed one is added, which is that within 4 Å whose 1s level the defect moves most, up or down. In, Ga and Zn count as bonded to O within 2.65, 2.35 and 2.5 Å, and to H within 2.45, 2.2 and 2.25, and H to O within 1.3.", "film's_making": "The film is modelled by 8 cubic, periodic and stoichiometric cells of 174 atoms, with no surface and no hydrogen of their own. A learned potential cooled each from a melt, at 10 K/ps from 1,900 to 700 K, at no pressure. r²SCAN relaxed the cells to zero pressure, though a cube keeps a shear stress of about 1 GPa, and aged them: it put a vacancy (neutral, and +2) or a proton at each O, or a hydride beside each metal atom, relaxed, undid that and relaxed again, and kept any form that was over 0.04 eV lower with no O–O or metal–metal bond. A wider search can still find lower ones. A sputtered or ALD film isn't made so, and its structure may differ.", "known_errors": "Against PySCF's r²SCAN with all electrons in 11 small molecules, the gradients at In, Ga and Zn were on average 10 to 12% too small with the usual potentials, and 2 to 4% with semicore ones, which free the next s and p shells. With either they were about 4% too small at O, and 3% too large at H. In four cells of amorphous InGaZnO₄, semicore potentials raised In's by 10%, Ga's by 9% and Zn's by 4%. No value here is corrected for that. In five defects' cells with the usual potentials, a cutoff of 600 eV or four k-points moved an element's in r²SCAN by under 1% on average. No larger cell was tried, and no second code has repeated a film.", "lab_check": "Against seven measured couplings of Zn, Ga and O in crystalline oxides and hydroxides, r²SCAN's median miss was 20%, which misses our bar of 15%, LAK's 20% and HSE06's 18%. r²SCAN's were 20 to 26% too small at three Ga, 43% at the one Zn, and up to 17% too large at three O. With semicore potentials, which we tried afterwards, its median miss was 18%. We found none at In or H, or in a film.", "series": "Quadrupole couplings: added H atoms in amorphous Ga–Zn oxide (Ga:Zn = 5:1)", "cell": {"name": "cell 6, site 142", "atoms_with_no_defect": "Ga60 Zn12 O102", "side_Å": 12.78, "film's_density_g/cm³": 5.2}, "charge": "+1", "hydrogen_is": "a hydroxyl", "atoms_within_4_Å_of_the_defect_or_described_below,_by_their_numbers_in_this_cell,_xyz_in_Å": "H 174: 0.00 0.00 0.00; O 155: 0.03 -0.50 -0.84; O 82: 0.03 0.33 1.86; O 142: -2.27 0.70 0.17; Ga 23: 1.87 -1.35 -0.79; Ga 15: -1.97 -0.24 -1.43; Ga 4: -1.72 -0.23 1.73; Ga 9: 1.27 1.66 1.96; O 123: -1.56 -2.00 1.46; Zn 68: 0.25 -2.59 1.63; Zn 63: 0.63 0.16 -3.02; O 149: 1.92 -2.40 0.68; O 170: 1.88 1.43 -2.10; O 102: 2.40 2.05 0.53; Ga 29: 1.52 2.84 -0.94; O 114: -1.27 0.95 -2.99; O 75: 1.72 -1.51 -2.58; O 101: -2.88 -1.86 -0.93; O 110: 3.58 -0.56 -0.60; O 97: 0.12 3.74 -0.11; Ga 13: -3.22 2.28 -0.02", "nuclei": [{"nucleus": "²H of atom 174", "is": "a hydroxyl's H", "neighbours_(and_how_many_O_each_metal_has)": "nearest O at 0.981 and 1.89 Å; its O has Ga at 2.03 Å (4 O), Ga at 2.10 Å (5 O), Zn at 2.36 Å (5 O)", "C_Q_MHz": {"r²SCAN": 0.247, "LAK": 0.246, "HSE06": 0.248}, "η": {"r²SCAN": 0.11, "LAK": 0.12, "HSE06": 0.11}}, {"nucleus": "¹⁷O of atom 155", "is": "a hydroxyl's O", "neighbours_(and_how_many_O_each_metal_has)": "Ga at 2.03 Å (4 O), Ga at 2.10 Å (5 O), Zn at 2.36 Å (5 O); H at 0.981 Å", "from_the_defect_Å": 0.98, "in_the_perfect_film": "Ga at 1.82 Å (4 O), Ga at 1.96 Å (4 O), Zn at 2.07 Å (6 O)", "moved_from_there_Å": 0.27, "in_the_perfect_film_in_r²SCAN": {"C_Q_MHz": -7.02, "η": 0.55}, "C_Q_MHz": {"r²SCAN": 7.21, "LAK": 7.09, "HSE06": 7.33}, "η": {"r²SCAN": 0.45, "LAK": 0.53, "HSE06": 0.43}}, {"nucleus": "⁶⁷Zn of atom 63", "is": "the most changed metal within 4 Å", "neighbours": "O at 1.99, 2.01, 2.04, 2.06 and 2.36 Å; nearest metal Ga at 2.97 Å", "from_the_defect_Å": 3.09, "in_the_perfect_film": "O at 2.05, 2.06, 2.07, 2.07, 2.09 and 2.42 Å; nearest metal Ga at 2.86 Å", "moved_from_there_Å": 0.12, "in_the_perfect_film_in_r²SCAN": {"C_Q_MHz": 10.7, "η": 0.74}, "C_Q_MHz": {"r²SCAN": 12.0, "LAK": 12.3, "HSE06": 12.0}, "η": {"r²SCAN": 0.23, "LAK": 0.22, "HSE06": 0.23}}], "other_atoms_within_4_Å": {"columns": "the atom (and its neighbours), its distance from the defect in Å, C_Q in MHz in the perfect film in r²SCAN, the same here in r²SCAN, LAK and HSE06, and η here in r²SCAN", "rows": ["O 82 (Ga2Zn) 1.89 -5.01 -4.88 -4.59 -5.08 0.73", "O 142 (Ga3) 2.38 6.42 6.44 6.01 6.65 0.20", "Ga 23 (4 O) 2.44 -32.9 -36.1 -36.2 -37.7 0.89", "Ga 15 (5 O, was 4 O) 2.45 -23.6 19.0 19.1 19.5 0.45", "Ga 4 (4 O) 2.45 -11.7 14.0 14.0 14.6 0.89", "Ga 9 (4 O) 2.87 14.2 10.0 10.0 10.5 0.54", "O 123 (Ga2Zn) 2.92 4.91 5.51 5.10 5.70 0.21", "Zn 68 (4 O) 3.07 -15.0 -16.1 -16.3 -16.9 0.39", "O 149 (GaZn2) 3.15 4.94 4.90 4.49 5.10 0.65", "O 170 (Ga2Zn) 3.16 5.10 5.36 5.12 5.47 0.74", "O 102 (Ga3) 3.20 5.72 5.69 5.28 5.93 0.41", "Ga 29 (4 O) 3.36 27.2 26.7 26.5 27.4 0.28", "O 114 (Ga3Zn, was Ga2Zn2) 3.39 4.77 -3.48 -3.37 -3.62 0.29", "O 75 (Ga2Zn) 3.45 4.87 5.28 4.95 5.46 0.45", "O 101 (Ga3) 3.55 4.64 4.76 4.43 4.97 0.58", "O 110 (Ga2Zn) 3.67 6.24 6.20 5.84 6.38 0.18", "O 97 (Ga3) 3.74 6.17 6.05 5.68 6.23 0.83", "Ga 13 (4 O) 3.95 -23.6 -20.5 -20.6 -21.5 0.53"]}, "run_times": ["r²SCAN ground state, with core levels and field gradients, in VASP, 2 runs (174 to 175 atoms): 408 to 517 s each on 16 vCPUs (AMD EPYC).", "LAK ground state, with core levels and field gradients, in VASP (175 atoms): 456 s on 16 vCPUs (AMD EPYC).", "HSE06 ground state, with core levels and field gradients, in VASP (175 atoms): 2,992 s on 16 vCPUs (AMD EPYC)."]}